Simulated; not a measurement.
{"formula": "Ba3MnGe2O8", "space_group": "P-3m1", "property": "refractive index and optical absorption", "method": {"name": "r²SCAN+U by independent particles, moved to HSE06's gap, without excitons, local fields, phonons or spin–orbit coupling", "program": "dft", "known_error": "We have no test on magnets, and in our tests on 54 other crystals with direct gaps over 1.2 eV, it missed the refractive index measured below the gap by 3% on average."}, "notes": ["In a magnet one shift for all transitions is crude, and those within an ion's own shell, which colour many such crystals, are missing.", "The onsets share the error of HSE06's gap. We have no test on such salts of divalent manganese, and in our tests on ten ionic halides without moments, to which it gave 4 to 6 eV, HSE06 was 1.1 to 2.6 eV narrower than the measured band gap.", "The remaining notes are on the crystal's structure and ground state.", "In our tests on oxides of divalent Mn or Ni, the gap in r²SCAN with a U was mostly too narrow, by up to 1.8 eV.", "r²SCAN+U can choose the wrong magnetic order, or give one to a crystal that really has none."], "caution": "Some of these results are doubtful; see the notes after them.", "structure": {"cell": {"a": 5.784, "c": 7.429}, "sites": [["Ba", "1a", 0, 0, 0], ["Ba", "2d", "1/3", "2/3", 0.3419], ["Mn", "1b", 0, 0, 0.5], ["Ge", "2d", "1/3", "2/3", 0.779], ["O", "2d", "1/3", "2/3", 0.0103], ["O", "6i", 0.1707, 0.8293, 0.6846]], "relaxed_in": "r²SCAN+U (U = 1.7 eV on Mn)", "starting_structure": "a calculated one from the Alexandria database"}, "values": {"refractive_index_at_long_wavelengths": 1.86, "electronic_permittivity": 3.47, "refractive_index_at_589_nm": 1.89, "refractive_index_at_589_nm_by_polarisation": {"across c": 1.87, "along c": 1.93}, "birefringence_at_long_wavelengths": 0.056, "birefringence_at_589_nm": 0.059, "abbe_number": 42, "onset_of_direct_absorption_at_1_per_μm_eV": 5.29, "onset_above_band_gap_eV": 0.85, "onset_of_direct_absorption_at_10_per_μm_eV": 5.95, "direct_absorption_at_589_nm_per_μm": 0, "efficiency_of_an_ideal_solar_cell_0.5_μm_thick_by_direct_absorption_percent": 0.0}, "ground_state": {"method": "r²SCAN+U", "program": "dft", "energy_above_hull_meV_per_atom": 4, "magnetic_order": "antiferromagnetic"}, "notes_on_the_results": {"notes": ["Every transition is moved up by 0.87 eV, which makes the least direct gap 4.44 eV, as in HSE06. That is also its band gap.", "The transition across r²SCAN+U's least direct gap is forbidden or nearly so: its Kane energy 2|p|²/m is under 0.01 eV. The first transition at that point whose mean Kane energy is 1 eV or more lies 1.23 eV higher.", "Direct absorption that is under 1 per μm, but can still matter in a thick piece, begins at the least direct gap of 4.44 eV.", "Some polarisation reaches 1 per μm at 5.21 eV, and at 5.35 eV all of them do, a spread of 0.14 eV. By axis, it is first reached at 5.26 eV across c and 5.35 eV along c.", "Up to 11 eV, the mean ε₂, smoothed by 0.1 eV, has peaks of 1.8 at 6.3 eV and 4.7 at 8.1 eV.", "The order of its spins splits polarisations that the given structure makes alike, so the spread of the onsets is unsure, and the birefringence may owe something to that order."]}, "run_times": {"this_property": ["HSE06 single point with band energies (28 atoms, 16 k-points, bands at 4 k-points, spin-polarised): 1.7 min on 16 vCPUs (AMD EPYC).", "r²SCAN+U single point with independent-particle optics (28 atoms, 144 k-points, 251 bands, k·p interpolation between the k-points, spin-polarised): 3.2 min on 16 vCPUs (AMD EPYC).", "r²SCAN+U single point with independent-particle optics (28 atoms, 144 k-points, 1 k-point for the optics, 91 empty bands, spin-polarised): 92 s on 16 vCPUs (AMD EPYC).", "Together these used 1.7 vCPU-hours."]}}